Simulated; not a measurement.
{"formula": "Sm2TbYN4", "space_group": "P2/m", "property": "refractive index and optical absorption", "method": {"name": "r²SCAN by independent particles, moved to HSE06's gap, without excitons, local fields, phonons or spin–orbit coupling", "program": "our DFT code", "known_error": "We have no test with 4f electrons held in the core, and in our tests on 54 other crystals with direct gaps over 1.2 eV, it missed the refractive index measured below the gap by 3% on average."}, "notes": ["The onsets share the error of HSE06's gap. In our tests on six semiconductors with 4f electrons in the core, HSE06's gap was narrower than the measured one, mostly an edge of absorption, by 0.35 eV on average and by up to 0.6.", "The remaining notes are on the crystal's structure and ground state.", "Sm and Tb are calculated as trivalent, with their 4f electrons held in the core, so those moments and levels are left out. Their PAW files are pslibrary's, regenerated with an added f projector that was set by agreement with VASP.", "Sm's empty 4f level may really lie below the conduction band, and narrow the gap."], "caution": "Some of these results are doubtful; see the notes after them.", "values": {"refractive_index_at_long_wavelengths": 3.27, "electronic_permittivity": 10.7, "refractive_index_at_589_nm": 2.82, "refractive_index_at_589_nm_by_polarisation": {"nearly perpendicular to the ab plane": 2.82, "along b": 2.83, "at 4° from a": 2.83}, "birefringence_at_long_wavelengths": 0.014, "birefringence_at_589_nm": 0.011, "abbe_number": null, "onset_of_direct_absorption_at_1_per_μm_eV": 0.98, "onset_above_band_gap_eV": 0.21, "onset_of_direct_absorption_at_10_per_μm_eV": 1.13, "direct_absorption_at_589_nm_per_μm": 22, "efficiency_of_an_ideal_solar_cell_0.5_μm_thick_by_direct_absorption_percent": 22.5}, "structure": {"cell": {"a": 6.102, "b": 3.523, "c": 6.105, "beta": 109.46}, "sites": [["Sm", "1a", 0, 0, 0], ["Sm", "1e", 0.5, 0.5, 0], ["Tb", "1f", 0, 0.5, 0.5], ["Y", "1g", 0.5, 0, 0.5], ["N", "2m", 0.2485, 0, 0.7441], ["N", "2n", 0.2525, 0.5, 0.2562]], "relaxed_in": "r²SCAN", "starting_structure": "a calculated one from the Alexandria database"}, "ground_state": {"method": "r²SCAN", "program": "our DFT code", "energy_above_hull_meV_per_atom": 7, "magnetic_order_without_4f_moments": "none"}, "notes_on_the_results": {"notes": ["Every transition is moved up by 0.48 eV, which makes the least direct gap 0.77 eV, as in HSE06. That is also its band gap.", "The transition across r²SCAN's least direct gap, at Γ, is weak: its Kane energy 2|p|²/m is 0.04 eV, as a mean over polarisations. That is summed over the 3 transitions within about 0.03 eV of the lowest. The first transition at that point whose mean Kane energy is 1 eV or more lies 0.28 eV higher.", "The polarisations' onsets lie close together: their spread, from where one reaches 1 per μm to where all do, is 0.02 eV.", "Up to 8 eV, the mean ε₂, smoothed by 0.1 eV, has a peak of 7.4 at 1.3 eV.", "Light of 589 nm lies above the direct gap, so the index there is the real part of a complex one, which we haven't tested and which can change fast with the wavelength. The mean index doesn't rise from 656 nm to 486, where it is 2.94 and 2.68, so it has no Abbe number.", "Sunlight (AM1.5G) offers 56.5 mA/cm² above the band gap of 0.77 eV, of which a film 500 nm thick on a mirror, with no reflection at its front, absorbs 50.5. With only the radiative loss of a perfect absorber with that gap, a film's efficiency would be 22.5%. That is as uncertain as the absorption near the edge.", "The shift exceeds the gap that it corrects, so the strength of the absorption near the edge is uncertain. The 4f electrons of Sm and Tb are held in the core, so every transition from or to them is missing, and the real crystal can absorb light below these onsets.", "The remaining notes are on the crystal's structure and ground state.", "In r²SCAN, a gap as narrow as this crystal's is often half the real one, or less."]}, "run_times": {"this_property": ["Our DFT code, HSE06 single point with band energies, 2 runs (8 atoms, 128 k-points): 1.7 min (bands at 2 k-points) and 2.9 min (bands at 5 k-points) on 16 vCPUs (Intel Xeon).", "Our DFT code, r²SCAN single point with independent-particle optics (8 atoms, 250 k-points, 79 bands, k·p interpolation between the k-points): 68 s on 4 vCPUs (Intel Xeon).", "Our DFT code, r²SCAN single point with independent-particle optics (8 atoms, 250 k-points, 1 k-point for the optics, 31 empty bands): 25 s on 4 vCPUs (Intel Xeon).", "Together these used 79 vCPU-minutes."]}}